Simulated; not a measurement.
{"formula": "SrAu2S2", "space_group": "I4_1/amd", "property": "lattice thermal conductivity", "of": {"temperature_K": 600}, "method": {"name": "the phonons' Boltzmann equation with three-phonon, four-phonon and isotope scattering, and wave-like tunnelling between branches, on forces from r²SCAN+rVV10", "program": "The DFT code, phono3py 4.13 and FourPhonon 1.3, with our own scripts for the force constants", "known_error": "In our tests near 300 K, some in PBEsol, crystals that were too anharmonic for this method or had imaginary modes came out at 0.3 to 4 times the measured value."}, "notes": ["The crystal is taken as perfectly ordered, and any mixing of its elements on one kind of site, as in a solid solution, would usually lower the conductivity, and greatly if their masses differ widely.", "Wavevectors q are in the reciprocal axes of the conventional cell.", "The values leave out spin–orbit coupling.", "The remaining notes are on the crystal's structure and ground state.", "The gap in r²SCAN+rVV10 is typically 20 to 30% too narrow, by our tests.", "With spin–orbit coupling a gap in r²SCAN+rVV10 is usually too narrow, so it needn't be nearer the real one than the gap without."], "caution": "Some of these results are doubtful; see the notes after them.", "structure": {"origin_choice": 2, "cell": {"a": 6.139, "c": 12.59}, "sites": [["Sr", "4a", 0, 0.75, 0.125], ["Au", "8d", 0, 0, 0.5], ["S", "8e", 0, 0.25, 0.1123]], "relaxed_in": "r²SCAN+rVV10", "starting_structure": "a calculated one, made by putting other elements into a structure from the Materials Project or the Crystallography Open Database and relaxing it with the learned potential PET-OMat"}, "values": {"conductivity_W_per_m_K": null}, "ground_state": {"method": "r²SCAN+rVV10", "program": "dft", "energy_above_hull_meV_per_atom": 6, "magnetic_order": "none"}, "notes_on_the_results": {"notes": ["The conductivity isn't settled, since in displacements as large as thermal motion's at 600 K the cubic forces are 34.0% of the harmonic ones, and we trust force constants of the lattice at rest only up to 30%. Its phonons' widths are on average 6.7% of their frequencies. The fitted force constants give no imaginary phonon.", "The solution itself came to 0.85 W/(m K), as a mean over directions. That and the figures below may be far off, and count as no values. In our tests, crystals that were too anharmonic mostly came out at 0.4 to 0.9 times their measured conductivities, but CuI at 4 times. The force constants were fitted to the forces in 82 randomly displaced supercells, with Born charges found by perturbation theory with r²SCAN.", "By direction, the solution came to 0.93 W/(m K) in the plane of a and b, and 0.68 along c.", "The heat capacity is 1.72 MJ/(m³ K). In displacements as large as classical thermal motion's, the cubic forces are 34% of the harmonic ones. The strongest bonds set that figure, which says little of a loosely held atom. Over all the modes, most of which carry little heat, the phonons' widths are on average 6.7% of their frequencies, and would be 3.3% without four-phonon scattering. Four-phonon collisions make 38% of the scattering of those that carry the heat.", "Half of the heat is carried by phonons below 34 cm⁻¹, and nine tenths below 86, in a spectrum that reaches 372 and whose widest gap runs from 221 to 296. Half is carried by free paths of over 4.9 nm, in modes that hold 3.6% of the heat capacity. Half is carried by phonons that are faster than 1.2 km/s, and half by those that live longer than 5.1 ps. These medians follow whichever modes still carry the heat, so more scattering can raise them.", "By frequency, in steps of 10 cm⁻¹ from zero, the shares of the heat are 11, 13, 20, 18, 9, 4, 7, 5, 6 and 4%, with 3% above 100. By branch, counted from the lowest at each wavevector, the first 6 carry 26, 17, 15, 4, 2 and 2%, and the other 24 together 33%.", "These are the 8 modes with the largest shares of the heat on this mesh of 810 wavevectors, each with its number of equivalent wavevectors, its frequency, speed and lifetime, and their joint share: branch 1 at q = (1/9, 0, 0), ×4, 6 cm⁻¹, 0.98 km/s, 130 ps, 3.2%; branch 1 at q = (1/9, 0, 1/5), ×8, 9 cm⁻¹, 1.1 km/s, 53 ps, 2.6%; branch 3 at q = (1/9, 0, 1/5), ×8, 24 cm⁻¹, 2.8 km/s, 7.3 ps, 2.3%; branch 2 at q = (1/9, 0, 0), ×4, 7 cm⁻¹, 1.3 km/s, 57 ps, 2.3%; branch 3 at q = (1/9, 1/9, 1/5), ×8, 26 cm⁻¹, 2.4 km/s, 8.7 ps, 1.9%; branch 3 at q = (1/9, 0, 0), ×4, 18 cm⁻¹, 2.7 km/s, 9.1 ps, 1.6%; branch 2 at q = (1/9, 0, 1/5), ×8, 15 cm⁻¹, 1.7 km/s, 11 ps, 1.3%; branch 3 at q = (0, 0, 1/5), ×2, 20 cm⁻¹, 3.5 km/s, 8.8 ps, 1.1%. The modes nearest Γ also stand for the longer waves that the mesh misses, so their shares, and those of the lowest frequencies, depend on the mesh. The four-phonon rates are sampled at random, so the lifetime and share of a mode that is scattered mostly that way can be far off.", "It would be 68% higher without four-phonon scattering, the same with one isotope of each element, and the same by relaxation times, which treat every collision as resisting the flow. Tunnelling between modes gives 20% of it, or 0.17 W/(m K), which is left out of the shares of the heat above. Our own correction for the longest sound waves, which phono3py's mesh samples poorly, gives 7% of the conductivity. In grains of 100 nm, whose walls scatter every phonon, it is 0.76 W/(m K), or 89% as much. That includes 0.17 W/(m K) of tunnelling, which was calculated again with the walls' scattering added to the modes' widths. Of the heat in those grains, tunnelling aside, half is carried below 37 cm⁻¹ and nine tenths below 88, and the lowest three branches carry 54%. With tunnelling, the conductivity within such a grain is 0.85 W/(m K) along a, 0.85 along b and 0.60 along c. Tunnelling isn't calculated again for the mean values without four-phonon scattering and with one isotope of each element, but is held at 0.17 W/(m K).", "By the fitted force constants, the lowest optical mode at Γ is 36 cm⁻¹, moving the atoms mostly perpendicular to c, with 81% of its kinetic energy on Au and 14% on Sr; and the lowest mode of the waves that double the cell, at the zone-boundary point q = (0, 0, 1), is 20 cm⁻¹, moving the atoms mostly perpendicular to c, with 43% of its kinetic energy on Au, 39% on Sr and 18% on S. Under 40 cm⁻¹ the fit can be off by tens of cm⁻¹, and can hide a weak instability. A mode can be low because its atoms are heavy, so these shares needn't show which atom is held most loosely.", "At 600 K its phonons are strongly damped. Heat then also shifts their frequencies, which is left out, and can change the value by a third or more.", "A separate calculation of its harmonic spectrum, by frozen waves, found no imaginary mode at its own wavevectors."]}, "run_times": {"this_property": ["Drawing of randomly displaced supercells: 1 s on 4 vCPUs (AMD EPYC).", "r²SCAN+rVV10 single point, 86 runs: from 7 s (30 atoms, 12 k-points) to 26 s (50 atoms, 16 k-points) on 16 vCPUs, summing to 20 min.", "r²SCAN DFPT permittivity and Born charges with their ground state (10 atoms, 75 k-points, further k-points of its own for the field's response): 30 s on 16 vCPUs (AMD EPYC).", "phono3py and FourPhonon, phonon Boltzmann transport with three-phonon scattering and randomly sampled four-phonon processes, after a fit of force constants to given forces (10 atoms, 810 three-phonon q-points): 2.2 min on 16 vCPUs (AMD EPYC).", "Together these used 6.0 vCPU-hours."]}}